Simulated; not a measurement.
{"title": "On bare α-Fe₂O₃(01-12), WF₆ converts the oxide: one Fe atom leaves with F ligands, and the rest of the reagent stays", "sort": "conversion", "process": "A model of a step in thermal atomic layer etching. Materials and reagents are varied systematically, so this pair needn't be a known or workable etch.", "surface": "bare α-Fe₂O₃(01-12). The reacting atom is one of the top Fe atoms, chosen for its low coordination. It starts with 5 O as neighbours.", "notation": "Each energy is that of its equation's right side less the left, so it's negative where energy is released. What isn't in square brackets is a gas.", "series": [{"series": "On oxides, WF₆ converts the oxide: a metal atom leaves with F ligands, and the rest of the reagent stays", "what_changes": "the surface", "here": "bare α-Fe₂O₃(01-12)"}, {"series": "On bare α-Fe₂O₃(01-12), a reagent converts the oxide: one Fe atom leaves with F ligands, and the rest of the reagent stays", "what_changes": "the reagent", "here": "WF₆"}], "method": {"slab": "The slab was cut from the crystal, at r²SCAN+rVV10's lattice, as a stoichiometric and nonpolar one whose ending the learned potential PET-MAD chose. Both its sides were relaxed in r²SCAN+rVV10 before its lowest atoms were held. Its ions start in high spin, in an antiferromagnetic order. The searches for lower electronic states keep that order, and no Hubbard U is used. For this record DFT relaxed all but the 50 held atoms of the slab's 150 (Fe₆₀O₉₀), in a periodic cell of 11.36 by 11.91 Å at 86° (1.35 nm²) that is 30 Å high.", "dft": "Plane-wave PAW DFT in our DFT code, with a cutoff of 570 eV (around which the plane waves fade out), the Γ point alone, Gaussian smearing of 0.02 eV and a dipole correction. Each gas is one molecule in a box, at the same cutoff. Structures were converged on r²SCAN+rVV10's own forces, to 0.03 eV/Å unless a doubt says otherwise, by our optimiser, in which a learned potential only chooses the next point. Each energy is then a single point with a search for lower electronic states, magnetic ones included. The values in HSE06-D3(BJ), rev-vdW-DF2, RPBE and ωB97M-V are such single points on r²SCAN+rVV10's structures, and not those methods' own minima or saddles. RPBE has no dispersion term, so can put a state that dispersion binds, as it does a large adsorbed molecule, far too high.", "search": "Each changed surface was searched with the potential PET-MAD-S 1.6, learned from r²SCAN without spin, with D3(BJ) added, in 576 relaxations from random starts, short hot dynamics, ligands placed anew and hops of anions. That potential was shown Ga in place of Fe. The lowest forms were then annealed and ranked again by a second learned potential, for further starts. Only forms in which every ligand is whole and bonded to some metal atom or the new centre, and no other metal atom has moved by over 1.6 Å, were counted. Those counts include a deeper search, from new starts and with more moves of anions, for the surface with 1 W in place of its Fe atom, and 3 F adsorbed. Molecules' shapes and spins were searched with the learned potential OrbMol-v2. DFT relaxed the lowest one or few of each, and its own lowest is given. A lower form may exist."}, "known_errors": ["This sort of step hasn't been checked against measurements on surfaces.", "A search with twice the effort and another seed led DFT to a form of one of the changed surfaces over 0.1 eV lower in 11 of 46 repeated cases (by up to 1.33 eV). Those repeats were made without any deeper search. On halides, slabs with 1.5 to 2.1 times the atoms changed 12 cases' energies by 0.076 eV on average (2.1% of their mean size), and by at most 0.22. VASP, on the same structures and where it found the same total moments, changed 26 cases' energies by 0.035 eV on average (1.3% of their mean size), and by at most 0.18. A finer k-mesh changed 24 cases' energies by 0.007 eV on average (0.2% of their mean size), and by at most 0.08.", "With two or more ligands on the atom, one search alone can miss a far lower form. ", "Molecules and crystals passed our check of the changes between like cases, against measured or tabulated enthalpies, which include the vibrations that these energies lack. r²SCAN+rVV10's mean errors, with their shares of the enthalpies' mean size, were 0.17 eV (5%) for 19 sublimations of halides, 0.10 eV (9%) for 13 gaseous dimers and adducts, 0.31 eV (33%) for 9 gas reactions that each exchange two to four F for Cl (half of it from InF₃ alone) and 0.33 eV (35%) for 4 reactions that form gaseous acetylacetonates. In the first two groups its values mostly lie above the enthalpies. On r²SCAN+rVV10's structures the four shares were 4, 8, 50 and 52% in HSE06-D3(BJ); 11, 10, 39 and 46% in rev-vdW-DF2; 43, 42, 41 and 53% in RPBE; 4, 5, 35 and 24% in ωB97M-V.", "Energies are electronic ones, extrapolated to no smearing, with no zero-point, thermal or entropy terms and no spin–orbit coupling. They hold for this slab and coverage, and the slab's size wasn't varied for this case.", "These are differences between minima. No barrier was calculated, nor any decomposition of the ligands, and each gas is the one written molecule, though some would condense or form larger ones.", "A conversion counts from the free reagent and the bare surface, so it includes the binding of all that stays. The merely adsorbed reagent may lie far lower, so a negative value doesn't show that the oxide is etched."], "doubts": ["Some of these results are doubtful; see the notes after them."], "values": [{"quantity": "energy of the conversion", "definition": "[the starting surface] + WF₆ → [the surface with 1 W in place of its Fe atom, and 3 F adsorbed] + FeF₃", "eV": {"r²SCAN+rVV10": -0.58, "HSE06-D3(BJ)": -1.61, "rev-vdW-DF2": 0.25, "RPBE": -0.05}, "agreement": "The 3 methods with dispersion disagree on the sign, and span 1.86 eV, at least twice the size of r²SCAN+rVV10's value. RPBE, without dispersion, has the same sign as r²SCAN+rVV10."}], "notes": ["In the converted surface, 1 of the surface's own O has changed site. That state's energy includes this, on which the methods can differ much.", "HSE06-D3(BJ)'s values are less sure, since the program warned of the starting surface and the surface with 1 W in place of its Fe atom, and 3 F adsorbed (dispersion reference change).", "D3's coefficients for Fe switch near these structures, by a step of about 0.14 eV for each such atom, so HSE06-D3(BJ)'s values, and any that build on them, are less sure."], "states": {"about": "All of these are r²SCAN+rVV10's, unless a key names another method. An atom's number is its place in the cell, and a bonded neighbour is any atom within about 1.3 times the sum of the covalent radii. Atoms' moments are Hirshfeld's. A slab's gap and edges are those of the whole thin slab at its k-points, surface states and underside included, so they aren't the material's own. Where a molecule has no bound empty level, its LUMO is a state of its box. The dipole is the whole cell's, and is positive where its positive end is on top. Numbers differ from state to state. Positions are those of the reacting atom, its ligands and their bonded neighbours, or of the atoms around a vacancy, with the vacuum along +z.", "each": [{"state": "the starting surface", "formula": "Fe₆₀O₉₀", "bonded_neighbours_Å": {"Fe35": "O137 1.84, O134 1.89, O103 1.97, O101 1.98, O102 2.18"}, "bonds_that_tie_it_to_the_surface_Å": {"Fe35": [1.84, 1.89, 1.97, 1.98, 2.18]}, "bader_charges_e": {"Fe35": 1.76}, "moments_muB": {"cell": 0.0, "Fe35": -3.85, "sizes on the other Fe": "3.85 to 3.90"}, "gap_eV": {"r²SCAN+rVV10": 1.35, "HSE06-D3(BJ)": 3.24}, "band_edges_from_the_vacuum_eV": {"r²SCAN+rVV10": {"highest_filled": -5.79, "lowest_empty": -4.45}, "HSE06-D3(BJ)": {"highest_filled": -6.78, "lowest_empty": -3.55}}, "dipole_e_Å": 0.01, "positions_Å": "Fe35 8.18 10.28 15.08; O101 9.91 11.05 14.50; O102 9.13 8.40 14.50; O103 7.46 10.23 13.24; O134 6.82 9.03 15.50; O137 7.30 11.84 15.50"}, {"state": "WF₆", "formula": "WF₆", "bonded_neighbours_Å": {"W1": "F2 1.84, F3 1.84, F7 1.84, F5 1.84, F4 1.84, F6 1.84"}, "bader_charges_e": {"W1": 3.51, "F7": -0.58}}, {"state": "the surface with 1 W in place of its Fe atom, and 3 F adsorbed", "formula": "Fe₅₉WO₉₀F₃", "other_starts_relaxed_by_dft_lie_higher_by_eV": [0.02, 0.1, 0.59, 0.7, 0.73, 0.85], "bonded_neighbours_Å": {"W150": "O101 1.69, O136 1.82, O133 1.89, O100 2.01, O132 2.10, O102 2.39"}, "bonds_that_tie_it_to_the_surface_Å": {"W150": [1.82, 1.89, 2.01, 2.1, 2.39]}, "ligands'_bonds_to_metal_atoms_Å": ["F: F151–Fe59 1.77", "F: F152–Fe38 1.78", "F: F153–Fe33 2.07, F153–Fe34 2.21, F153–Fe59 2.02"], "bader_charges_e": {"W150": 3.01, "F151": -0.65, "F152": -0.66, "F153": -0.77, "sum over the ligands": -2.08}, "moments_muB": {"cell": 5.0, "W150": 0.07, "F151": -0.27, "F152": 0.27, "sizes on the other Fe": "3.85 to 4.00"}, "gap_eV": {"r²SCAN+rVV10": 1.18, "HSE06-D3(BJ)": 2.98}, "band_edges_from_the_vacuum_eV": {"r²SCAN+rVV10": {"highest_filled": -6.97, "lowest_empty": -5.79}, "HSE06-D3(BJ)": {"highest_filled": -8.04, "lowest_empty": -5.06}}, "dipole_e_Å": -0.92, "positions_Å": "Fe33 11.98 11.42 15.04; Fe34 10.72 9.24 13.59; Fe38 7.50 13.83 15.42; Fe59 12.78 7.71 15.47; O100 9.92 11.01 14.54; O101 9.01 10.04 17.06; O102 7.48 10.18 13.28; O132 9.16 8.49 14.54; O133 6.85 9.04 15.54; O136 7.42 11.73 15.51; W150 8.36 10.17 15.50; F151 13.49 7.68 17.09; F152 6.95 14.24 17.06; F153 11.74 9.43 15.54"}, {"state": "FeF₃", "formula": "FeF₃", "other_starts_relaxed_by_dft_lie_higher_by_eV": [0.0], "bonded_neighbours_Å": {"Fe1": "F3 1.75, F4 1.75, F2 1.75"}, "bader_charges_e": {"Fe1": 1.92, "F2": -0.64, "F3": -0.64, "F4": -0.64}, "moments_muB": {"molecule": 5.0, "Fe1": 4.18, "F2": 0.27, "F3": 0.27, "F4": 0.27}, "homo_lumo_gap_eV": {"r²SCAN+rVV10": 2.2, "HSE06-D3(BJ)": 4.5}, "positions_Å": "Fe1 8.20 8.01 8.03; F2 6.78 8.03 6.99; F3 9.23 6.60 8.08; F4 8.58 9.41 9.02"}]}, "notes_on_the_results": {"doubts": ["The relaxation of the surface with 1 W in place of its Fe atom, and 3 F adsorbed ran out of steps, with a largest force of 0.06 eV/Å."]}, "run_times": ["r²SCAN+rVV10 relaxation in our DFT code, with the learned potential PET-MAD choosing the steps, 12 runs (150 to 153 atoms): 288 to 5,532 s each on 16 vCPUs (AMD EPYC, Intel Xeon).", "r²SCAN+rVV10 single point in our DFT code, with a search for lower electronic states, 8 runs (150 to 153 atoms): 230 to 875 s each on 16 vCPUs (AMD EPYC, AMD EPYC 9755, Intel Xeon, Intel Xeon 6975P-C).", "search for low forms with the learned potential PET-MAD and D3(BJ), 4 runs (152 to 153 atoms): 1,715 to 4,855 s each on 16 vCPUs (AMD EPYC, Intel Xeon).", "search for low forms with the learned potential PET-MAD and D3(BJ) (150 atoms): 2,858 s on 32 vCPUs (AMD EPYC).", "rev-vdW-DF2 single point in our DFT code, with a search for lower electronic states, 2 runs (150 to 153 atoms): 80 to 427 s each on 16 vCPUs (AMD EPYC, Intel Xeon).", "RPBE single point in our DFT code, with a search for lower electronic states, 2 runs (150 to 153 atoms): 80 to 88 s each on 16 vCPUs (AMD EPYC).", "HSE06-D3(BJ) single point in our DFT code, with a search for lower electronic states (150 atoms): 29 s on one H200.", "ωB97M-V single point in our DFT code, with a search for lower electronic states (150 atoms): 61 s on one H100.", "search for a molecule's low forms with the learned potential OrbMol-v2, 2 runs (4 to 7 atoms): 25 to 37 s each on 8 vCPUs (AMD EPYC).", "r²SCAN+rVV10 relaxation of a molecule in our DFT code, with the learned potential OrbMol-v2 choosing the steps, 3 runs (4 to 7 atoms): 17 to 58 s each on 16 vCPUs (AMD EPYC).", "r²SCAN+rVV10 single point of a molecule in our DFT code, with a search for lower electronic states, 3 runs (4 to 7 atoms): 41 to 60 s each on 8 vCPUs (AMD EPYC).", "rev-vdW-DF2 single point of a molecule in our DFT code, with a search for lower electronic states, 2 runs (4 to 7 atoms): 24 to 31 s each on 8 vCPUs (AMD EPYC).", "RPBE single point of a molecule in our DFT code, with a search for lower electronic states, 2 runs (4 to 7 atoms): 15 to 19 s each on 8 vCPUs (AMD EPYC).", "HSE06-D3(BJ) single point of a molecule in our DFT code, with a search for lower electronic states, 2 runs (4 to 7 atoms): 8 to 14 s each on one H200.", "ωB97M-V single point of a molecule in our DFT code, with a search for lower electronic states, 2 runs (4 to 7 atoms): 12 to 18 s each on one H200.", "anneals by molecular dynamics, and relaxations with a learned potential, and not DFT (153 atoms): 131 s on one shared H100.", "HSE06-D3(BJ) single point in our DFT code, with a search for lower electronic states (153 atoms): 25 s on one H100."]}